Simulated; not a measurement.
{"formula": "SrPdPt2O6", "space_group": "Cmmm", "property": "band gap", "method": {"name": "HSE06, without phonons or spin–orbit coupling, but for the values that name the coupling", "program": "dft", "known_error": "We have no test on such crystals, and in our tests on nine compounds of Pd, Pt or Ir without moments, none an oxide, fluoride or chloride, HSE06 missed the measured gap by 0.3 eV on average, either way."}, "notes": ["The change that spin–orbit coupling makes to the gap is from HSE06 made self-consistent with it.", "Coordinates of k are in the reciprocal axes of the conventional cell."], "structure": {"cell": {"a": 7.347, "b": 10.41, "c": 3.219}, "sites": [["Sr", "2a", 0, 0, 0], ["Pd", "2b", 0.5, 0, 0], ["Pt", "4f", 0.25, 0.25, 0.5], ["O", "4j", 0, 0.1731, 0.5], ["O", "8p", 0.202, 0.3676, 0]], "relaxed_in": "r²SCAN", "starting_structure": "a guess, made by putting other elements into another crystal's structure, and relaxing or resizing it with learned potentials"}, "values": {"band_gap_eV": 1.62, "gap_type": "direct", "valence_top_at": "zone-boundary point k = (0, 1, 0.5)", "conduction_bottom_at": "zone-boundary point k = (0, 1, 0.5)", "least_direct_gap_eV": 1.62, "band_gap_with_spin_orbit_eV": 1.67, "least_direct_gap_with_spin_orbit_eV": 1.67}, "ground_state": {"method": "r²SCAN", "program": "dft", "energy_above_hull_meV_per_atom": 1, "band_gap_eV": 0.31, "band_gap_with_spin_orbit_eV": 0.39, "magnetic_order": "none"}, "notes_on_the_results": {"notes": ["The valence bands are as high at the zone-boundary point k = (0, 0, 0.5), to within 0.01 eV.", "The coupling changes the ground state's gap, and its direct gaps on average, by so little that the bands are taken not to be inverted by it."]}, "run_times": {"this_property": ["HSE06 single point with band energies (10 atoms, 150 k-points, bands at 3 k-points): 25 s on 16 vCPUs (AMD EPYC).", "HSE06+SOC single point with band energies (10 atoms, 150 k-points, bands at 1 k-point): 2.9 min on 16 vCPUs (AMD EPYC).", "Together these used 53 vCPU-minutes."]}}